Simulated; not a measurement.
{"formula": "Tl2Te", "space_group": "C2/c", "property": "relaxed structure and ground state", "method": {"name": "vdW-DF-cx", "program": "VASP 6.6.1", "in_general": "The crystal is relaxed with density functional theory in VASP, a plane-wave PAW code, using vdW-DF-cx, a nonlocal van der Waals functional, with spin. DFT starts from a learned potential's guess (PET-MAD or PET-OMat) where that lies near the starting structure, and from the starting structure too where the guess goes far. A few collinear magnetic orders are tried wherever a moment survives, and the relaxation keeps the starting symmetry unless such an order lowers it. All this is at 0 K, for perfectly ordered crystals, without zero-point energy, spin–orbit coupling or a Hubbard U. VASP gives the energies, forces and stresses, and our own optimiser moves the atoms and the cell, with the stress corrected for the finite cutoff.", "caveats": ["Spin–orbit coupling, which is left out, may narrow or close this gap. In our tests on 202 insulators with thallium, pooled over methods from PBE and r²SCAN to hybrids and G₀W₀, it took 0.15 eV off the gap in the median, and up to 1.0."]}, "values": {"volume_Å3_per_atom": 32.28, "density_g_per_cm3": 9.2, "formation_energy_eV_per_atom": -0.26, "band_gap_eV": 0.36, "least_direct_gap_eV": 0.46, "magnetic_order": "none"}, "structure": {"cell": {"a": 15.66, "b": 8.921, "c": 31.049, "beta": 100.75}, "sites": [["Tl", "8f", 0.0065, 0.2359, 0.1435], ["Tl", "8f", 0.041, 0.2622, 0.808], ["Tl", "8f", 0.0821, 0.0938, 0.585], ["Tl", "8f", 0.0842, 0.4126, 0.93], ["Tl", "8f", 0.1042, 0.4389, 0.2391], ["Tl", "8f", 0.1334, 0.4757, 0.0372], ["Tl", "8f", 0.1481, 0.0801, 0.001], ["Tl", "8f", 0.147, 0.0498, 0.695], ["Tl", "8f", 0.1963, 0.0943, 0.3121], ["Tl", "8f", 0.2139, 0.2414, 0.4386], ["Tl", "8f", 0.2174, 0.237, 0.1203], ["Te", "4e", 0, 0.0985, 0.25], ["Te", "8f", 0.0321, 0.2418, 0.4821], ["Te", "8f", 0.1014, 0.4163, 0.6299], ["Te", "8f", 0.1157, 0.0658, 0.8953], ["Te", "8f", 0.162, 0.4324, 0.3516], ["Te", "8f", 0.2322, 0.2543, 0.7742]], "relaxed_in": "vdW-DF-cx", "starting_structure": "a measured one from the Crystallography Open Database", "before_relaxation": {"space_group": "C2/c", "cell": {"a": 15.662, "b": 8.987, "c": 31.196, "beta": 100.76}, "sites": [["Tl", "8f", 0.0086, 0.2388, 0.1425], ["Tl", "8f", 0.0395, 0.2594, 0.8078], ["Tl", "8f", 0.083, 0.0902, 0.5849], ["Tl", "8f", 0.083, 0.4103, 0.9298], ["Tl", "8f", 0.1055, 0.4425, 0.2383], ["Tl", "8f", 0.1348, 0.4749, 0.036], ["Tl", "8f", 0.1456, 0.0757, 0.0003], ["Tl", "8f", 0.1486, 0.0452, 0.695], ["Tl", "8f", 0.195, 0.0964, 0.3124], ["Tl", "8f", 0.2144, 0.2439, 0.4379], ["Tl", "8f", 0.2205, 0.2372, 0.1204], ["Te", "4e", 0, 0.0988, 0.25], ["Te", "8f", 0.0317, 0.2437, 0.4825], ["Te", "8f", 0.1048, 0.41, 0.6284], ["Te", "8f", 0.1131, 0.0634, 0.895], ["Te", "8f", 0.1584, 0.434, 0.3511], ["Te", "8f", 0.2307, 0.2498, 0.774]]}}, "measured": ["Measured at 293 K: a = 15.662 Å, b = 8.987 Å, c = 31.196 Å and β = 100.76° (Černý et al., Acta Crystallographica C, 2002; COD 2012689). The relaxed volume is 1.2% smaller. In the measured cell, the relaxed fractional coordinates put every atom within 0.10 Å of its measured place."], "notes_on_the_results": {"notes": ["Relaxed Tl₂Te: space group C2/c, 66 atoms in the primitive cell, 32.28 Å³ per atom, 9.20 g/cm³", "Neighbours: Tl1 has 5 Te at 3.19 to 3.83 Å and 4 Tl at 3.51 to 3.76 Å [1 more Te at 4.40 Å]. Tl2 and Tl5 have 5 Te at 3.18 to 3.69 Å and 4 Tl at 3.45 to 3.67 Å. Tl3 has 4 Te (3 at 3.19 to 3.41 and 1 at 3.89 Å) and 6 Tl at 3.36 to 3.82 Å [1 more Te at 4.13 Å]. Tl4 has 5 Te at 3.14 to 3.86 Å and 8 Tl at 3.32 to 3.98 Å. Tl6 has 3 Te (1 at 3.16, 1 at 3.28 and 1 at 3.29 Å) and 4 Tl at 3.32 to 3.72 Å. Tl7 has 3 Te (1 at 3.23, 1 at 3.30 and 1 at 3.39 Å) and 4 Tl (1 at 3.36, 1 at 3.71 and 2 at 3.72 Å). Tl8 has 4 Te at 3.15 to 3.56 Å and 5 Tl at 3.40 to 3.80 Å [1 more Te at 3.84 Å]. Tl9 has 6 Te at 3.31 to 3.41 Å and 7 Tl at 3.80 to 4.04 Å [TlTe₆ octahedron]. Tl10 has 3 Te (1 at 3.17, 1 at 3.30 and 1 at 3.37 Å) and 5 Tl at 3.35 to 3.77 Å. Tl11 has 4 Te at 3.23 to 3.63 Å and 4 Tl at 3.41 to 3.75 Å. Te1 has 10 Tl at 3.31 to 3.69 Å. Te2 has 10 Tl at 3.28 to 3.89 Å. Te3 has 8 Tl at 3.14 to 3.63 Å. Te4 and Te6 have 8 Tl at 3.15 to 3.45 Å. Te5 has 8 Tl at 3.17 to 3.56 Å.", "DFT ends in this structure both from the starting structure and from a learned potential's guess.", "Formation energy: −0.260 eV per atom, from hcp Tl (space group P6_3/mmc) and trigonal Te (space group P3_121).", "Magnetism: no moments survive from a start with parallel spins.", "Band gap (vdW-DF-cx): 0.36 eV, indirect, from Γ to a point near k = (1, 0.07, 0). The least direct gap is 0.46 eV, at a point near k = (0, 0.05, 0). Spin–orbit coupling, which is left out, may narrow or close this gap. In our tests on 202 insulators with thallium, pooled over methods from PBE and r²SCAN to hybrids and G₀W₀, it took 0.15 eV off the gap in the median, and up to 1.0. Here k is in the reciprocal axes of the conventional cell."]}, "run_times": {"this_calculation": ["The learned potential PET-MAD, first guess at the structure, which DFT may not use (66 atoms): 12 s on 4 vCPUs (Intel Xeon).", "VASP, vdW-DF-cx single point, 2 runs (66 atoms, 4 k-points, spin-polarised, light settings): 26 to 49 min each on 32 vCPUs.", "The learned potential PET-OMat, finite-difference Hessian to precondition DFT's relaxation, 3 runs (66 atoms): 25 s each on 4 vCPUs, summing to 75 s.", "VASP, vdW-DF-cx relaxation, 3 runs (66 atoms): from 82 min (4 k-points, 4 steps) to 3.4 h (9 k-points, 8 steps) on 32 vCPUs, summing to 6.6 h.", "VASP, vdW-DF-cx single point with band energies (66 atoms, 12 k-points, bands at 104 k-points): 6.6 h on 32 vCPUs (AMD EPYC).", "Together these used 463 vCPU-hours."]}}